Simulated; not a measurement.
{"formula": "Y2Ru2Zn3", "space_group": "C2/m", "property": "optical response and colour of a metal", "method": {"name": "r²SCAN", "program": "dft", "known_error": "In our tests on 21 metals, its reflectance near 633 nm missed the measured one by 4 percentage points in the median, but by 19 to 28 in copper, TiN and AuAl₂, and in an earlier test by 38 in VN."}, "notes": ["The spectrum is that of independent particles, without local fields or spin–orbit coupling. The free electrons' damping isn't calculated, but taken as 0.1 eV. The transitions between bands are smeared by 0.1 eV, and their lifetimes, which would smooth peaks and dips, are left out.", "A reflectance is a flat surface's at normal incidence, and the colour is that of its mirror reflection in daylight. They and ε are means over polarisations. The film is free-standing and has that mean ε, and the sunlight is AM1.5G. The sphere is far smaller than the wavelength, and a value for a range is a mean over photon energy.", "The lowest plasmon is taken as the first energy at which ε₁ rises through zero with an ε₂ under 2, or under 5 if that zero is sharp. The strongest peak of energy loss can lie far higher. Over 8 eV ε₁ often grazes zero, so the plasmon can be many eV wide, and another zero could have counted. Its energy hasn't been tested against measurement."], "values": {"unscreened_plasma_energy_of_free_electrons_eV": 3.31, "least_unscreened_plasma_energy_over_polarisations_eV": 2.84, "polarisation_of_plasmon_and_onset": "in the direction in which the crystal conducts best", "lowest_plasmon_eV": 13.05, "interband_onset_eV": null, "reflectance_percent": {"450 nm": 54, "550 nm": 52, "633 nm": 54, "650 nm": 54}, "permittivity_at_633_nm": {"ε1": 0.18, "ε2": 20}, "interband_ε2": {"0.5 eV": 65, "0.75 eV": 43, "1 eV": 33, "1.25 eV": 25, "1.5 eV": 27, "2 eV": 19, "3 eV": 14, "5 eV": 7.4}, "colour_CIELAB": {"L*": 78, "a*": 0, "b*": 0, "C*": 0}, "sunlight_absorbed_by_an_opaque_piece_percent": 43, "daylight_through_a_10_nm_film_percent": 24, "width_of_hyperbolic_range_eV": 0.0, "absorption_of_a_small_sphere_in_water_um2_per_um3": {"400 to 700 nm": 15, "700 to 1350 nm": 5.3}, "mean_interband_ε2_from_800_to_2500_nm": 36}, "structure": {"cell": {"a": 10.142, "b": 4.357, "c": 6.235, "beta": 107.6}, "sites": [["Y", "4i", 0.3804, 0, 0.6581], ["Ru", "4i", 0.0884, 0, 0.6756], ["Zn", "2a", 0, 0, 0], ["Zn", "4i", 0.2911, 0, 0.122]], "relaxed_in": "r²SCAN", "starting_structure": "a calculated one from the Alexandria database"}, "ground_state": {"method": "r²SCAN", "program": "dft", "energy_above_hull_meV_per_atom": 78, "magnetic_order": "none"}, "notes_on_the_results": {"notes": ["The free electrons' plasma energy is 3.31 eV (3.6 along b, 3.5 at 36° from c and 2.8 at 18° from a). The plasmon is given for light polarised in the direction in which the crystal conducts best. That polarisation's ε₁ first rises through zero at 1.19 eV, but with an ε₂ of 23 that is too damped to count as a plasmon. The lowest zero that is sharp, or has little loss, is the plasmon at 13.05 eV.", "For light polarised in the direction in which the crystal conducts best, the ε₂ of the transitions between bands is already over 1 at 0.3 eV, the lowest energy that is looked at, so no onset is given. A clear window, in which it stays under 1 just above the plasmon, is looked for only where the plasmon lies under 5 eV.", "At 633 nm, by axis, ε is −3.0 + 20i nearly perpendicular to the ab plane, −1.4 + 19i along b and 4.9 + 20i at 5° from a. Depending on the polarisation, the reflectance runs from 50 to 57%, a contrast of 7 points.", "The absorption of a small sphere of it in water has no strong, clear peak between 0.5 and 5 eV, but rises to 70 μm² per μm³ by 5 eV. The sphere's plasmon needs ε₁ near −3.5 and a small ε₂.", "From 0.55 eV to 2.61 eV, ε₁ is negative for one polarisation and positive for another, and that is the widest of several such stretches. But to count as hyperbolic it has to be larger in size than ε₂ in both, and no such range is 0.05 eV wide. Within that stretch it comes nearest at 1.32 eV, where ε is −7.5 + 28i at 31° from c and 6.4 + 23i along b."]}, "run_times": {"this_property": ["r²SCAN single point with independent-particle optics (7 atoms, 480 k-points, 240-point k-mesh for the optics, 106 bands, k·p interpolation between the k-points): 94 s on 4 vCPUs (AMD EPYC)."]}}